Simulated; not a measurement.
{"formula": "InTe", "space_group": "Fm-3m", "property": "the optical frequencies, with the atoms that move in each", "method": {"name": "lattice dynamics at Γ, starting from the crystal as relaxed in r²SCANh", "program": "our DFT code", "run_in": "r²SCANh", "as_run": ["Our DFT code calculated the vibrations at Γ from displacements in r²SCANh, for the relaxed crystal. No second code here has checked a metal's vibrations in a hybrid."], "in_general": "The harmonic frequencies at the zone centre of the primitive cell are calculated in the ground state's own method and magnetic order, for a metal or an insulator. They leave out the longitudinal shift, anharmonicity and the rest of the zone, so they can't show that a crystal is stable. Against 15 or more crystals' measurements, r²SCAN's and HSE06's highest frequency was typically 2 or 3% off, more if soft. Our DFT code gives the force constants, or VASP the forces on displaced atoms, from which our own scripts take them. The scripts impose the crystal's symmetry and the acoustic sum rule, and find the modes."}, "notes": ["Our DFT code calculated the vibrations at Γ from displacements in r²SCANh, for the relaxed crystal. No second code here has checked a metal's vibrations in a hybrid."], "values": {"lowest_optical_vibration_at_Γ_in_cm⁻¹": 81, "highest_vibration_at_Γ_without_the_longitudinal_shift_in_cm⁻¹": 81}, "structure": {"cell": {"a": 6.22}, "sites": [["In", "4a", 0, 0, 0], ["Te", "4b", 0.5, 0.5, 0.5]], "relaxed_in": "r²SCANh", "starting_structure": "a measured one from the Crystallography Open Database"}, "notes_on_the_results": {"notes": ["Optical vibrations at Γ in cm⁻¹: 81 (×3). Its kinetic energy is 53% In and 47% Te.", "Each element's frequency in cm⁻¹, if one of its atoms moved in every primitive cell, all in step, with the other atoms held, as a root mean square over sites and directions: In 59 and Te 56. The root mean square of all the frequencies at Γ, with the three acoustic ones as zero, is 57 cm⁻¹."]}, "run_times": {"this_calculation": ["Our DFT code, r²SCANh finite-difference Γ-point phonons with their ground state (2 atoms, 15×15×15 k-mesh): 2.4 min on 32 vCPUs (AMD EPYC).", "Our DFT code, r²SCAN single point with band energies (2 atoms, 9×9×9 k-mesh, bands at 132 k-points): 5 s on 4 vCPUs (AMD EPYC).", "Together these used 77 vCPU-minutes."]}}